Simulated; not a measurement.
{"formula": "Sr2MgNi2", "space_group": "Immm", "property": "plasma frequency and Fermi velocity", "method": {"name": "r²SCAN", "program": "The DFT code and BoltzTraP2 26.3.1", "known_error": "In our tests on 28 metals, its plasma frequencies missed the measured ones by 13% in the median and were mostly too high, most of all in the magnets Fe and FeSn, at 1.7 and 2.6 times the measured."}, "notes": ["BoltzTraP2 interpolated the bands from 298 irreducible k-points. The sums over the Fermi surface are at 300 K, without spin–orbit coupling. The plasma frequency is Drude's, unscreened. All electrons are taken to have one mean free path λ, which isn't calculated. Correlations that make electrons heavier are left out."], "structure": {"cell": {"a": 4.303, "b": 5.867, "c": 9.541}, "sites": [["Sr", "4i", 0, 0, 0.3002], ["Mg", "2b", 0, 0.5, 0.5], ["Ni", "4g", 0, 0.2974, 0]], "relaxed_in": "r²SCAN", "starting_structure": "a calculated one from the Alexandria database"}, "values": {"plasma_frequency_eV": 3.82, "rms_fermi_velocity_1e5_m_per_s": 4.99, "resistivity_times_mean_free_path_1e-16_ohm_m2": 17.8, "lowest_plasma_frequency_eV": 3.11, "highest_plasma_frequency_eV": 4.23, "resistivity_times_mean_free_path_along_best_axis_1e-16_ohm_m2": 14.7, "resistivity_times_mean_free_path_along_worst_axis_1e-16_ohm_m2": 27.3}, "ground_state": {"method": "r²SCAN", "program": "dft", "energy_above_hull_meV_per_atom": 141, "magnetic_order": "none"}, "notes_on_the_results": {"notes": ["The plasma frequency is 4.23 eV along b, 4.04 along a and 3.11 along c, with a root mean square of 3.82. On their own k-mesh, these sums have 0.54 states per eV and atom at the Fermi level.", "The resistivity times λ is 14.7 × 10⁻¹⁶ Ω m² along b, 15.6 along a and 27.3 along c, with a harmonic mean of 17.8."]}, "run_times": {"this_property": ["r²SCAN single point with band energies, 2 runs (5 atoms, 432 k-points): 19 s (bands at 112 k-points) and 21 s (bands at 298 k-points) on 4 vCPUs (Intel Xeon).", "r²SCAN single point with band energies (5 atoms, 432 k-points, bands at 320 k-points): 7 s on 16 vCPUs (AMD EPYC).", "BoltzTraP2, band interpolation and Boltzmann transport, 2 runs (5 atoms, 4 bands): 4 s (298 irreducible k-points) and 5 s (112 irreducible k-points) on 4 vCPUs (AMD EPYC).", "Together these used 5.1 vCPU-minutes."]}}